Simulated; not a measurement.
{"formula": "Hf5Mn4Co", "space_group": "P4/mmm", "property": "electric field gradients and quadrupole couplings", "method": {"name": "r²SCAN", "program": "dft", "known_error": "In our tests on 74 crystals, none a known magnet or with a U, 83 quadrupole couplings lay typically 10% from the measured ones, but small ones can be far off, and in four salts with nearly degenerate d orbitals Fe's Mössbauer splittings were mostly 1.6 to 3 times too large."}, "notes": ["The gradients are for atoms at rest. Vzz is the tensor's principal value of largest size. A coupling is the size of eQVzz/h, for the isotope's tabulated quadrupole moment Q (Stone, IAEA, INDC(NDS)-0833, 2021). A site's number counts its element's sites in the structure's order.", "Spin–orbit coupling is left out, which can move the gradients at and beside Hf. In our tests it moved some heavy elements' by next to nothing, and Bi's in Bi₂Se₃ by over half.", "The gradients are those of the magnetic state, whose order, uneven filling of the orbitals or slight distortion can give a site a gradient or an asymmetry that the structure's symmetry forbids. Where it makes a site's atoms differ, the largest is given. An NQR line leaves out the hyperfine field of that order, which would split it.", "The remaining notes are on the crystal's structure and ground state.", "r²SCAN puts the magnetic metals Cr, Fe and Co too low in energy beside many of their compounds, so one that has been made can seem unstable, most of all where that element is among its competing phases.", "r²SCAN can give a metal moments that are too large, or that the real one lacks, and can choose the wrong order.", "r²SCAN's large moments on Mn made several metals' volumes over 5% too large in our tests."], "structure": {"cell": {"a": 3.161, "c": 16.605}, "sites": [["Hf", "1a", 0, 0, 0], ["Hf", "2g", 0, 0, 0.2198], ["Hf", "2g", 0, 0, 0.4041], ["Mn", "2h", 0.5, 0.5, 0.1115], ["Mn", "2h", 0.5, 0.5, 0.3111], ["Co", "1d", 0.5, 0.5, 0.5]], "relaxed_in": "r²SCAN", "starting_structure": "a calculated one from the Alexandria database"}, "values": {"sites": {"Hf1": {"Vzz_1e21_V_per_m2": -4.58, "asymmetry": 0.0, "isotope": "177Hf", "quadrupole_coupling_size_MHz": 373, "highest_NQR_line_MHz": 79.9}, "Hf2": {"Vzz_1e21_V_per_m2": 4.59, "asymmetry": 0.0, "isotope": "177Hf", "quadrupole_coupling_size_MHz": 374, "highest_NQR_line_MHz": 80.2}, "Hf3": {"Vzz_1e21_V_per_m2": 3.05, "asymmetry": 0.0, "isotope": "177Hf", "quadrupole_coupling_size_MHz": 249, "highest_NQR_line_MHz": 53.3}, "Mn1": {"Vzz_1e21_V_per_m2": -1.25, "asymmetry": 0.0, "isotope": "55Mn", "quadrupole_coupling_size_MHz": 9.97, "highest_NQR_line_MHz": 2.99}, "Mn2": {"Vzz_1e21_V_per_m2": 1.39, "asymmetry": 0.0, "isotope": "55Mn", "quadrupole_coupling_size_MHz": 11.1, "highest_NQR_line_MHz": 3.33}, "Co": {"Vzz_1e21_V_per_m2": -2.39, "asymmetry": 0.0, "Vzz_axis": "along c", "isotope": "59Co", "quadrupole_coupling_size_MHz": 24.3, "highest_NQR_line_MHz": 5.2}}}, "ground_state": {"method": "r²SCAN", "program": "dft", "energy_above_hull_meV_per_atom": 109, "magnetic_order": "ferrimagnetic"}, "notes_on_the_results": {"notes": ["By Löwdin's projections, Co's d orbitals hold 7.83 electrons, and dxy + dx²−y² − (dxz + dyz)/2 − dz² is 0.00, with z along the axis of Vzz. These counts move charge from anions to cations, so they compare only between sites with like neighbours, and to about 0.03 electron. A positive imbalance makes Vzz more positive, but uneven p orbitals, which aren't counted, often outweigh it.", "At Hf1, Hf2, Hf3, Mn1 and Mn2, a coarser mesh of k-points may change the gradient by up to a quarter, or by 0.04 × 10²¹ V/m² where it is small."]}, "run_times": {"this_property": ["r²SCAN single point with electric field gradients, 2 runs (10 atoms, spin-polarised): 2.2 min (1,176 k-points) and 2.9 min (2,400 k-points) on 16 vCPUs (Intel Xeon).", "r²SCAN single point (10 atoms, 512 k-points, spin-polarised): 4.0 min on 4 vCPUs (Intel Xeon).", "Together these used 97 vCPU-minutes."]}}